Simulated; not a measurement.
{"formula": "Cd2FeNpO6", "space_group": "P-1", "property": "electric field gradients and quadrupole couplings", "method": {"name": "r²SCAN+U (U = 2.5 eV on Fe and 1 eV on Np)", "program": "dft", "known_error": "In our tests on 74 crystals, none a known magnet or with a U, 83 quadrupole couplings lay typically 10% from the measured ones, but small ones can be far off, and in four salts with nearly degenerate d orbitals Fe's Mössbauer splittings were mostly 1.6 to 3 times too large."}, "notes": ["The gradients are for atoms at rest. Vzz is the tensor's principal value of largest size. A coupling is the size of eQVzz/h, for the isotope's tabulated quadrupole moment Q (Stone, IAEA, INDC(NDS)-0833, 2021). A site's number counts its element's sites in the structure's order.", "Spin–orbit coupling is left out, which can move the gradients at and beside Np. In our tests it moved some heavy elements' by next to nothing, and Bi's in Bi₂Se₃ by over half.", "The gradients are those of the magnetic state, whose order, uneven filling of the orbitals or slight distortion can give a site a gradient or an asymmetry that the structure's symmetry forbids. Where it makes a site's atoms differ, the largest is given. An NQR line leaves out the hyperfine field of that order, which would split it.", "The remaining notes are on the crystal's structure and ground state.", "The ground state's moments on neptunium are the spins alone, without the orbital moments that spin–orbit coupling brings. The real moments on neptunium, and their order, may be quite different, or they may vanish.", "In our tests on oxides, the gap in r²SCAN with a U missed measured ones by 0.5 eV on average, and was about as often too wide as too narrow.", "r²SCAN+U can choose the wrong magnetic order, or give one to a crystal that really has none."], "caution": "The crystal's structure or ground state is in some doubt; see the notes after the results.", "values": {"sites": {"Cd": {"Vzz_1e21_V_per_m2": 14.9, "asymmetry": 0.09}, "Fe": {"Vzz_1e21_V_per_m2": 16.0, "asymmetry": 0.17}, "Np": {"Vzz_1e21_V_per_m2": null}, "O1": {"Vzz_1e21_V_per_m2": -3.08, "asymmetry": 0.63, "Vzz_axis": "at 89° to its shortest bond (to Np)", "isotope": "17O", "quadrupole_coupling_size_MHz": 1.9, "highest_NQR_line_MHz": 0.535}, "O2": {"Vzz_1e21_V_per_m2": -2.97, "asymmetry": 0.19, "Vzz_axis": "at 88° to its shortest bond (to Fe)", "isotope": "17O", "quadrupole_coupling_size_MHz": 1.84, "highest_NQR_line_MHz": 0.547}, "O3": {"Vzz_1e21_V_per_m2": -3.19, "asymmetry": 0.43, "Vzz_axis": "at 89° to its shortest bond (to Np)", "isotope": "17O", "quadrupole_coupling_size_MHz": 1.98, "highest_NQR_line_MHz": 0.573}}}, "structure": {"cell": {"a": 5.522, "b": 5.574, "c": 5.765, "alpha": 90.91, "beta": 118.42, "gamma": 119.05}, "sites": [["Cd", "2i", 0.4599, 0.7339, 0.1825], ["Fe", "1a", 0, 0, 0], ["Np", "1g", 0, 0.5, 0.5], ["O", "2i", 0.1026, 0.7352, 0.25], ["O", "2i", 0.1212, 0.8608, 0.7678], ["O", "2i", 0.4885, 0.6301, 0.7573]], "relaxed_in": "r²SCAN+U (U = 2.5 eV on Fe and 1 eV on Np)", "starting_structure": "a calculated one from the Alexandria database"}, "ground_state": {"method": "r²SCAN+U", "program": "dft", "energy_above_hull_meV_per_atom": 97, "magnetic_order": "ferromagnetic"}, "notes_on_the_results": {"notes": ["In 10²¹ V/m², Vzz comes out as −19.1 (asymmetry 0.08) at Np. That isn't given as a value, since the f shell may be partly filled, and this calculation can't be relied on for which of its orbitals are filled.", "By Löwdin's projections, O1's p orbital along the axis of Vzz holds 1.71 electrons, and the two across it 1.63 each on average; O2's p orbital along the axis of Vzz holds 1.73 electrons, and the two across it 1.65 each on average; O3's p orbital along the axis of Vzz holds 1.72 electrons, and the two across it 1.63 each on average. These counts move charge from anions to cations, so they compare only between sites with like neighbours, and to about 0.03 electron. In our tests an imbalance of under 0.2 electron followed the gradient poorly.", "The remaining notes are on the crystal's structure and ground state.", "The electrons with a U may settle in several states, and this is the lowest that a search found in this cell. An order of f orbitals can distort a crystal far more here than it really does."]}, "run_times": {"this_property": ["r²SCAN+U single point with electric field gradients (10 atoms, 320 k-points, spin-polarised): 42 s on 16 vCPUs (Intel Xeon).", "r²SCAN+U single point (10 atoms, 320 k-points, spin-polarised): 48 s on 16 vCPUs (Intel Xeon).", "Together these used 24 vCPU-minutes."]}}